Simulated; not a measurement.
{"formula": "CaSb2", "space_group": "Cmcm", "property": "electric field gradients and quadrupole couplings", "method": {"name": "r²SCAN+rVV10", "program": "dft", "known_error": "In our tests on 74 crystals, 83 quadrupole couplings of various elements lay typically 10% from the measured ones, and within 25% four times in five, though small ones can be far off."}, "notes": ["The gradients are for atoms at rest. Vzz is the tensor's principal value of largest size. A coupling is the size of eQVzz/h, for the isotope's tabulated quadrupole moment Q (Stone, IAEA, INDC(NDS)-0833, 2021). A site's number counts its element's sites in the structure's order.", "Spin–orbit coupling is left out, which can move the gradients at and beside Sb. In our tests it moved some heavy elements' by next to nothing, and Bi's in Bi₂Se₃ by over half."], "caution": "Some of these results are doubtful; see the notes after them.", "values": {"sites": {"Ca": {"Vzz_1e21_V_per_m2": 0.64, "asymmetry": 0.9, "isotope": "43Ca", "quadrupole_coupling_size_MHz": 0.635, "highest_NQR_line_MHz": 0.124}, "Sb1": {"Vzz_1e21_V_per_m2": -40.0, "asymmetry": 0.21, "Vzz_axis": "along a", "isotope": "121Sb", "quadrupole_coupling_size_MHz": 525, "highest_NQR_line_MHz": 156}, "Sb2": {"Vzz_1e21_V_per_m2": -33.7, "asymmetry": 0.13, "Vzz_axis": "along b", "isotope": "121Sb", "quadrupole_coupling_size_MHz": 442, "highest_NQR_line_MHz": 132}}}, "structure": {"cell": {"a": 4.602, "b": 17.273, "c": 4.241}, "sites": [["Ca", "4c", 0, 0.1066, 0.25], ["Sb", "4c", 0, 0.4412, 0.25], ["Sb", "4c", 0, 0.7437, 0.25]], "relaxed_in": "r²SCAN+rVV10", "starting_structure": "a calculated one from the Alexandria database"}, "ground_state": {"method": "r²SCAN+rVV10", "program": "dft", "energy_above_hull_meV_per_atom": 0, "magnetic_order": "none"}, "notes_on_the_results": {"notes": ["By Löwdin's projections, Sb1's p orbital along the axis of Vzz holds 1.48 electrons, and the two across it 1.03 each on average; Sb2's p orbital along the axis of Vzz holds 1.42 electrons, and the two across it 1.02 each on average. These counts move charge from anions to cations, so they compare only between sites with like neighbours, and to about 0.03 electron. In our tests such counts followed large changes of a gradient, but not always those of about 10%.", "At Ca, a coarser mesh of k-points may change the gradient by up to a quarter, or by 0.04 × 10²¹ V/m² where it is small.", "Where the asymmetry is near 1, Vzz's sign and axis say little."]}, "run_times": {"this_property": ["r²SCAN+rVV10 single point with electric field gradients, 2 runs (6 atoms): 10 s (1,188 k-points) and 16 s (2,376 k-points) on 16 vCPUs (AMD EPYC).", "r²SCAN+rVV10 single point (6 atoms, 512 k-points): 25 s on 4 vCPUs (AMD EPYC).", "Together these used 8.6 vCPU-minutes."]}}